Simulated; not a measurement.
{"formula": "CsSCN", "space_group": "Pnma", "property": "large polarons", "method": {"name": "r²SCAN+rVV10, by Fröhlich's model and Feynman's solution of it, from the band masses, the Born charges and the vibrations at Γ, with the response to a field in r²SCAN", "program": "dft", "known_error": "In our tests on six simple semiconductors and halides, the electrons' coupling lay within 20% of the value that follows from measurements in five (listed by Devreese, arXiv:cond-mat/0004497) and was half of it in CuCl (whose measured phonon we took from memory), and holes, edges of d or f bands and compounds of Pb, Bi or Po weren't tested."}, "notes": ["Masses are in electron masses, at the polar phonons' energy from each band edge, and α is the Fröhlich coupling. The model leaves out short-range forces, which can trap a carrier whatever its α.", "Here k is in the reciprocal vectors of the cell that is given.", "The remaining notes are on the crystal's structure and ground state.", "The gap in r²SCAN+rVV10 is typically 20 to 30% too narrow, by our tests."], "caution": "Some of these results are doubtful; see the notes after them.", "structure": {"cell": {"a": 7.885, "b": 6.186, "c": 8.346}, "sites": [["Cs", "4c", 0.1768, 0.25, 0.1094], ["C", "4c", 0.1697, 0.25, 0.5605], ["N", "4c", 0.2845, 0.25, 0.4698], ["S", "4c", 0.0153, 0.25, 0.6906]], "relaxed_in": "r²SCAN+rVV10", "starting_structure": "a calculated one from the Materials Project"}, "values": {"electron_frohlich_coupling": 4.47, "electron_polaron_binding_meV": 90, "electron_polaron_mass_m_e": 3.4, "hole_frohlich_coupling": 11.6, "hole_polaron_binding_meV": null, "hole_polaron_mass_m_e": null, "mean_longitudinal_polar_phonon_meV": 19}, "ground_state": {"method": "r²SCAN+rVV10", "program": "dft", "energy_above_hull_meV_per_atom": 9, "magnetic_order": "none"}, "notes_on_the_results": {"notes": ["ε∞ is 2.79 and ε₀ is 5.05, and 1/ε∞ − 1/ε₀, as a mean over directions, is 0.160. The longitudinal polar modes that screen most lie between 13 and 21 meV.", "Electrons, at a point near k = (0, 0.2, 0.5): the conductivity mass is 0.93, and α uses ⟨√m⟩² = 1.0, over 2 bands. Summed over the polar modes, α is 4.47, and with a mean phonon of 19 meV the length √(ħ/2mω) is 14.2 Å. The polaron is bound by 89.9 meV, and its mass is 3.4. With the band's anisotropy, the coupling is taken to add to the polaron's mass as α = 4.91 would in a round band. The bands' mixing, which is left out, would make the polaron heavier. By direction and band, the masses run from about 0.63 to 2.7 or more, so one mass stands for them only roughly. Another valley at Γ, 0.14 eV further from the gap, is left out.", "Holes, at a point near k = (0, 0, 0.42): the conductivity mass is 4.6, and α uses ⟨√m⟩² = 6.8, over 2 bands. Summed over the polar modes, α is 11.60, and with a mean phonon of 19 meV the length √(ħ/2mω) is 5.4 Å. The polaron is bound by 324 meV, and its mass is 9600. With the band's anisotropy, the coupling is taken to add to the polaron's mass as α = 18.65 would in a round band. The bands' mixing, which is left out, would make the polaron heavier. By direction and band, the masses run from about 1.6 to 110 or more, so one mass stands for them only roughly. The polaron's binding and mass count as no value, since so strongly coupled a carrier may well trap itself and hop, which a large polaron's model doesn't describe."]}, "run_times": {"this_property": ["r²SCAN+rVV10 finite-difference Γ-point phonons with their ground state (16 atoms, 24 k-points): 77 s on 16 vCPUs (Intel Xeon).", "r²SCAN DFPT permittivity and Born charges with their ground state (16 atoms, 24 k-points, further k-points of its own for the field's response): 12 s on 16 vCPUs (AMD EPYC).", "r²SCAN+rVV10 single point with band energies, 2 runs (16 atoms, 24 k-points): 7 s (bands at 106 k-points) and 14 s (bands at 98 k-points) on 16 vCPUs.", "r²SCAN+rVV10 single point with band energies, 4 runs (16 atoms, 24 k-points): from 8 s (bands at 1 k-point) to 10 s (bands at 4 k-points) on 4 vCPUs (Intel Xeon), summing to 38 s.", "Together these used 32 vCPU-minutes."]}}